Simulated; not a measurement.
{"formula": "HgCd3Te4", "space_group": "P-4m2", "property": "quasiparticle band gap", "method": {"name": "G₀W₀ from r²SCAN, without phonons or spin–orbit coupling, but for the values that name the coupling", "program": "dft", "known_error": "In our tests on 16 semiconductors with heavy atoms, none an oxide, G₀W₀ from r²SCAN missed the measured band gap by 0.2 eV on average without spin–orbit coupling, and by 0.13 with it."}, "notes": ["For the gap with spin–orbit coupling, each band edge is moved as the coupling moves it in r²SCAN.", "The DFT code gives the quasiparticle levels, and our own scripts extrapolate them in plane waves and k-points and interpolate them onto a denser mesh of k-points.", "The remaining notes are on the crystal's structure and ground state.", "The ground state's two gaps alone don't show whether spin–orbit coupling has inverted the bands."], "values": {"band_gap_eV": 1.22, "gap_type": "direct", "valence_top_at": "Γ", "conduction_bottom_at": "Γ", "least_direct_gap_eV": 1.22, "numerical_error_eV": 0.07, "quasiparticle_weight_at_valence_top": 0.75, "quasiparticle_weight_at_conduction_bottom": 0.78, "gap_between_the_same_states_in_r²SCAN_eV": 0.74, "gap_between_the_same_states_with_bare_exchange_eV": 5.7, "band_gap_with_spin_orbit_eV": 0.97, "least_direct_gap_with_spin_orbit_eV": 0.97}, "measured": ["Measured on Cd0.75Hg0.25Te (alloy, F-43m): optical gap 1.15 eV (film, electrodeposited as x = 0.72, annealed at 300 C with Hg loss, optical absorption).", "Measured on Cd0.75Hg0.25Te (alloy, F-43m): optical gap 1.03 eV (film, electrodeposited, annealed at 300 C, optical absorption)."], "structure": {"cell": {"a": 4.611, "c": 13.03}, "sites": [["Hg", "1a", 0, 0, 0], ["Cd", "1d", 0, 0, 0.5], ["Cd", "2f", 0.5, 0.5, 0.2501], ["Te", "2g", 0, 0.5, 0.1256], ["Te", "2g", 0, 0.5, 0.625]], "relaxed_in": "r²SCAN+rVV10", "starting_structure": "a calculated one from the Alexandria database"}, "ground_state": {"method": "r²SCAN+rVV10", "program": "dft", "energy_above_hull_meV_per_atom": 3, "band_gap_eV": 0.71, "band_gap_with_spin_orbit_eV": 0.46, "magnetic_order": "none"}, "notes_on_the_results": {"notes": ["G₀W₀ starts from r²SCAN without rVV10, whose gap on this structure is 0.74 eV.", "On 72 k-points, with the screening and the empty bands cut off at 100 eV, G₀W₀'s gap is an unconverged 1.13 eV. Extrapolating the mesh, from 50 and 72 points, changes that by +0.05 eV. Extrapolating the basis, by runs with harder PAW files and cutoffs of up to 260 eV on a coarser mesh, and by a remainder that is fitted to higher cutoffs in small cells, changes it by +0.04 eV. The numerical error is about ±0.07 eV, mostly from the basis."]}, "run_times": {"this_property": ["G₀W₀@r²SCAN quasiparticle energies with their ground state, 3 runs (8 atoms): from 68 s (4 k-points, 2,710 bands, 260 eV screening cutoff) to 2.2 min (50 k-points, 701 bands, 100 eV screening cutoff) on 16 vCPUs, summing to 4.6 min.", "G₀W₀@r²SCAN quasiparticle energies with their ground state, 3 runs (8 atoms, 4 k-points): from 17 s (701 bands, 100 eV screening cutoff) to 64 s (1,405 bands, 165 eV screening cutoff) on 4 vCPUs (AMD EPYC), summing to 1.9 min.", "r²SCAN+rVV10 single point with band energies (8 atoms, 100 k-points, bands at 22 k-points): 22 s on 4 vCPUs (AMD EPYC).", "r²SCAN single point, 2 runs (8 atoms): 8 s (32 k-points) and 12 s (128 k-points) on 4 vCPUs (AMD EPYC).", "r²SCAN single point with band energies, 2 runs (8 atoms, 100 k-points): 11 s (bands at 3 k-points) and 29 s (bands at 63 k-points) on 4 vCPUs (AMD EPYC).", "r²SCAN+SOC single point with band energies (8 atoms, 50 k-points, with a search for the band edges over many further k-points): 22 s on 16 vCPUs (AMD EPYC).", "Together these used 92 vCPU-minutes."]}}